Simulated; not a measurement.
{"formula": "EuGe3", "space_group": "P6_3/mmc", "property": "phonon spectrum", "method": {"name": "harmonic phonons by finite displacements in r²SCAN", "program": "The DFT code for the forces and phonopy 4.13 for the interpolation, with our own scripts for the force constants and sums", "known_error": "In our tests on crystals that r²SCAN makes magnetic metals, the highest optical frequency at Γ, without any longitudinal shift, was typically 4% from the measured one and at worst 19% (12 crystals), but it gave a stable ferromagnet (hcp Co) a large imaginary mode in two programs."}, "notes": ["The force constants are from frozen waves at 8 distinct wavevectors, on a superlattice that is at least 12 Å across.", "Its magnetic state has less symmetry than its space group, as has any distortion that comes with it, which can split modes, and where it makes two kinds of one named point, the softer is listed.", "The electrons are smeared by 0.15 eV, which weakens any anomaly that comes from the Fermi surface.", "The sums over the modes are given whether or not the crystal survives to each temperature, and leave out anharmonicity, thermal expansion, the electrons' part and the spins' part.", "The k-points can move a metal's low modes far: in our tests a denser mesh raised one by half in one metal, and made a large imaginary one real in another.", "An instability that the Fermi surface causes between the calculated wavevectors could be missed, as could a weak one to a uniform strain.", "The Debye temperature is that of a Debye spectrum with the same mean frequency, and can lie far from the usual one, which rests on the sound waves.", "The dispersion's lines are in the reciprocal axes of the conventional cell, and run from Γ up to the wave that doubles the primitive cell. A point with * is interpolated, which is least sure for the lowest branches, and can make a real mode imaginary. The moments make some equivalent directions unlike. Each line is only one of those, and its indices don't say which.", "The remaining notes are on the crystal's structure and ground state.", "r²SCAN puts Eu's filled 4f levels too high, which narrows the gap of a compound of divalent Eu or closes it, and its volume can be 5% too small.", "r²SCAN can choose the wrong magnetic order in a metal."], "caution": "The crystal's structure or ground state is in some doubt; see the notes after the results.", "values": {"has_imaginary_modes": false, "highest_frequency_cm-1": 214, "optical_frequencies_at_gamma_cm-1": [49, 74, 81, 82, 104, 106, 106, 111, 112, 112, 112, 113, 122, 124, 126, 166, 169, 172, 175, 191, 211], "frequencies_at_zone_boundary_cm-1": {"L": [40, 40, 65, 65, 80, 80, 81, 81, 89, 89, 103, 103, 106, 106, 115, 115, 127, 127, 162, 162, 173, 173, 210, 210], "M": [42, 45, 47, 62, 73, 87, 93, 95, 102, 104, 110, 111, 118, 123, 123, 123, 124, 130, 157, 168, 169, 175, 199, 213], "A": [52, 52, 56, 56, 56, 56, 82, 82, 83, 83, 108, 108, 110, 110, 110, 110, 116, 116, 169, 169, 171, 171, 208, 208]}, "dispersion_cm-1": {"(ζ, 0, 0)": {"ζ = 0": [0, 0, 0, 49, 74, 81, 82, 104, 106, 106, 111, 112, 112, 112, 113, 122, 124, 125, 166, 169, 172, 175, 191, 211], "ζ = 1/8*": [13, 15, 27, 50, 72, 81, 83, 104, 105, 106, 111, 112, 113, 114, 116, 122, 124, 126, 165, 168, 172, 175, 192, 211], "ζ = 1/4*": [27, 28, 51, 52, 67, 79, 86, 103, 105, 108, 110, 112, 114, 118, 120, 122, 123, 128, 163, 167, 172, 174, 195, 212], "ζ = 3/8*": [37, 39, 50, 63, 74, 75, 89, 103, 104, 104, 109, 112, 117, 122, 122, 123, 123, 130, 161, 167, 171, 174, 198, 213], "ζ = 1/2": [42, 44, 47, 62, 73, 86, 92, 95, 102, 104, 110, 112, 118, 121, 123, 123, 123, 131, 160, 167, 170, 174, 200, 214]}, "(ζ, ζ, 0)": {"ζ = 0": [0, 0, 0, 49, 74, 81, 82, 104, 106, 106, 111, 112, 112, 112, 113, 122, 124, 125, 166, 169, 172, 175, 191, 211], "ζ = 1/6*": [32, 35, 53, 57, 64, 82, 83, 105, 105, 106, 108, 115, 116, 118, 120, 123, 124, 128, 162, 167, 171, 175, 196, 212], "ζ = 1/4*": [41, 54, 54, 59, 71, 80, 89, 97, 104, 108, 108, 116, 118, 119, 122, 123, 124, 129, 160, 167, 170, 174, 199, 213], "ζ = 1/3*": [50, 50, 56, 68, 70, 77, 87, 103, 103, 105, 106, 117, 117, 120, 122, 123, 127, 128, 161, 165, 170, 173, 200, 214], "ζ = 1/2": [42, 44, 47, 62, 73, 86, 92, 95, 102, 104, 110, 112, 118, 121, 123, 123, 123, 131, 160, 167, 170, 174, 200, 214]}, "(0, 0, ζ)": {"ζ = 0": [0, 0, 0, 49, 74, 81, 82, 104, 106, 106, 111, 112, 112, 112, 113, 122, 124, 125, 166, 169, 172, 175, 191, 211], "ζ = 1/8*": [16, 17, 25, 51, 75, 80, 81, 103, 103, 105, 109, 110, 112, 114, 116, 117, 118, 123, 165, 168, 174, 178, 193, 210], "ζ = 1/4*": [31, 32, 44, 53, 75, 75, 82, 97, 98, 98, 100, 106, 106, 107, 113, 115, 121, 123, 163, 167, 177, 180, 200, 209], "ζ = 3/8*": [45, 45, 51, 52, 66, 66, 83, 85, 90, 91, 94, 106, 107, 110, 112, 113, 119, 122, 164, 167, 175, 177, 205, 208], "ζ = 1/2": [52, 52, 56, 56, 56, 56, 82, 82, 83, 83, 108, 108, 110, 110, 110, 110, 116, 116, 169, 169, 171, 171, 208, 208]}}, "density_of_states": {"bin_width_cm-1": 20, "percent_of_modes": [0, 4, 8, 11, 16, 25, 11, 2, 15, 1, 7]}, "mean_frequency_cm-1": 114, "mean_frequency_by_element_cm-1": {"Eu": 78, "Ge": 126}, "debye_temperature_of_the_mean_frequency_K": 218, "widest_gap_cm-1": 23, "branch_groups": [{"branches": 18, "range_cm-1": [0, 131], "kinetic_energy_percent": {"Ge": 68, "Eu": 32}}, {"branches": 4, "range_cm-1": [154, 181], "kinetic_energy_percent": {"Ge": 94}}, {"branches": 2, "range_cm-1": [191, 214], "kinetic_energy_percent": {"Ge": 100}}], "zero_point_energy_meV_per_atom": 21.2, "vibrational_free_energy_meV_per_atom": {"50 K": 20, "100 K": 14, "200 K": -14, "298 K": -53, "600 K": -216, "1000 K": -492}, "vibrational_entropy_J_per_K_mol_atoms": {"50 K": 6.8, "100 K": 18.0, "200 K": 33.1, "298 K": 42.7, "600 K": 59.8, "1000 K": 72.5}, "isochoric_heat_capacity_J_per_K_mol_atoms": {"50 K": 11.9, "100 K": 19.7, "200 K": 23.4, "298 K": 24.2, "600 K": 24.8, "1000 K": 24.9}, "isochoric_specific_heat_at_298_K_J_per_g_K": 0.262, "mean_on_site_force_constant_N_per_m": {"Eu": 64, "Ge": 76}, "rms_displacement_along_one_axis_at_298_K_Å": {"Eu": 0.117, "Ge": 0.107}, "rms_displacement_along_one_axis_at_0_K_Å": {"Eu": 0.041, "Ge": 0.047}, "rms_displacement_by_axis_at_298_K_Å": {"Eu": {"c": 0.151, "perpendicular to c": 0.096}, "Ge": {"c": 0.118, "perpendicular to c": 0.101}}}, "structure": {"cell": {"a": 6.347, "c": 4.985}, "sites": [["Eu", "2c", "1/3", "2/3", 0.25], ["Ge", "6h", 0.8616, 0.7232, 0.25]], "relaxed_in": "r²SCAN", "starting_structure": "a calculated one from the Materials Project"}, "ground_state": {"method": "r²SCAN", "program": "dft", "energy_above_hull_meV_per_atom": 98, "magnetic_order": "antiferromagnetic"}, "notes_on_the_results": {"notes": ["The zone's boundary is listed only where a wave doubles the cell. The softest mode there has 84% of its kinetic energy on Eu and 16% on Ge, and moves the atoms mostly along c. Eu moves furthest.", "The forces are those of its calculated antiferromagnetic order at 0 K.", "The remaining notes are on the crystal's structure and ground state.", "Learned potentials relaxed some other structures of this formula and put them higher, and DFT didn't calculate them, so one may still be lower."]}, "run_times": {"this_property": ["r²SCAN single point, 35 runs (spin-polarised): from 61 s (16 atoms, 360 k-points) to 9.1 min (32 atoms, 180 k-points) on 16 vCPUs, summing to 2.8 h.", "r²SCAN single point, 13 runs (64 atoms, 90 k-points, spin-polarised): 5.3 to 12 min each on 32 vCPUs (Intel Xeon), summing to 96 min.", "phonopy, phonon spectrum and thermal properties from given force constants (8 atoms): 2 s on 4 vCPUs (AMD EPYC).", "phonopy, phonon density of states from given force constants (8 atoms): 2 s on 4 vCPUs (AMD EPYC).", "phonopy, phonon dispersion from given force constants (8 atoms): 2 s on 4 vCPUs (AMD EPYC).", "Together these used 95 vCPU-hours."]}}